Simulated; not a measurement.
{"property": "core-level binding energies and their shifts (XPS)", "surface": "fluorinated monoclinic HfO₂(-111), with 18.3 F per nm²", "species": "CHF3 (trifluoromethane), adsorbed whole. 1 of its F is bonded to 1 Hf of the surface.", "structure_from": "r²SCAN+rVV10 in our DFT code relaxed it, after a search with a learned potential. It's the lowest structure found in which the adsorbate stays whole, and its reactions, which may lead lower, weren't searched for. In that functional it lies at -0.43 eV from the clean slab and the free adsorbate.", "series": ["Core levels after adsorption of the fluoromethanes on fluorinated monoclinic HfO₂(-111), with 18.3 F per nm², changing the number of F", "Core levels after adsorption of compounds of C on fluorinated monoclinic HfO₂(-111), with 18.3 F per nm², changing the ligands", "Core levels after adsorption of CHF3 on fluorinated crystalline oxides, changing the oxide", "Core levels after adsorption of CHF3 on monoclinic HfO₂(-111), changing how the surface is ended"], "slab": "The slab was cut from the bulk crystal, with 3 trilayers, of which the lowest is held. Some of the top layer's O were each exchanged for two F, at places that were sought with the learned potential PET-MAD and ranked in r²SCAN+rVV10. That layer is an oxyfluoride, with about a quarter of the F below the surface. Its back has the same ending, which is held too. Here its cell has 51 F, 36 Hf, 48 O, C and H in all, on 1.31 nm², which makes 0.76 of the added species per nm². The clean face is metastable, as a rearranged form of a slab of 132 atoms lies about 2.0 eV lower in r²SCAN+rVV10.", "definition": "A binding energy is the energy that takes one electron out of that atom's core shell, with the other electrons relaxed and the nuclei held, as in the main line of an X-ray photoelectron spectrum (XPS). It counts from the clean face's vacuum level, with the substrate's own lines held where they are on the clean face, as spectra are aligned in practice. A measured spectrum counts from the sample's Fermi level, and so lies several eV lower, so it's the distances between the lines here, the substrate's included, that compare with one. A shift is this line less the other, so that a positive one is a higher binding energy. Its initial-state part is the change in the depth of the shell's Kohn–Sham level without a hole, and its final-state part is the rest, which is negative where the hole is better screened. Satellites, multiplets and vibrations are left out.", "method": "Plane-wave PAW DFT in VASP 6.6.1, in r²SCAN, HSE06 and PBEsol, all on that one structure, with a cutoff of 450 eV, real-space projectors, Gaussian smearing of 0.05 eV, the Γ point, and the Coulomb kernel cut off across the vacuum. The PAW files are F, Hf_sv_GW, O, C and H. Each energy is the difference of two self-consistent total energies, with and without the hole (ΔSCF). The hole is spherical and has no spin, and the rest of the core is frozen. The runs have no spin. The electron leaves the slab. Our own classical correction turns the thin slab, with a hole in every cell, into a thick solid with one hole. It treats the hole as a charge in a layered dielectric (after Komsa and Pasquarello, Phys. Rev. Lett. 110, 095505, 2013), whose permittivity is the slab's own answer to a field in r²SCAN. With a hole the bands' fillings are held, with few or no empty bands, so VASP's warnings of too few bands and of their order are expected. The energy is minimised until a step gains under 3 meV, or for at most 16 steps (twice, if those still gain over 30), in PBEsol from the ground state's orbitals, and then in each other functional from the last one's. That aims at the state which grows out of the ground state, though where the hole pulls an empty level down, electrons can drift into it. Charges are Bader's, from critic2, and count the hole's own. They're only a rough guide to a shift, since a hole makes its atom's basin swell, and the border between two atoms of one element moves easily. So a species' gain of Bader electrons overstates what the hole draws from the slab, most of all where its atom is bonded to the surface. A bond here is a distance within about 0.4 Å of the sum of two covalent radii.", "scale": "The calculation gives only differences, so each functional is made to match one measured line of each element, which no shift depends on: F 1s at 694.31 eV in HF gas (as given by Beach, 1985); C 1s at 290.84 eV in CH4 gas (as given by Wang and Chong, 2025); Hf 4f7/2 at 14.2 eV from the Fermi level in hafnium (as given by the X-Ray Data Booklet), with HSE06 made to match r²SCAN on HfCl4 gas instead; O 1s at 539.9 eV in H2O gas (as given by Ozaki et al., 2016). ", "known_errors": "Our lab check was on OH, water and small molecules on oxides, half of them on TiO₂. r²SCAN missed 14 measured shifts between two lines of one element in one sample by 0.30 eV on average, or 11% of their mean size (HSE06 by 0.31 eV and PBEsol by 0.29 eV), and by 1.1 at most, and had the right sign in 14 of the 14 of 0.2 eV or more. It missed 4 distances between lines of unlike elements by 0.34 eV on average, or 0.16% (HSE06 by 0.26 eV and PBEsol by 0.53 eV), and by 0.5 at most. That met our own marks. It had no case like this one, with such a species on this sort of substrate, so these values' errors may be larger. A transition metal's own line in a compound is less sure: r²SCAN missed 6 measured shifts of Ti, Cr, Fe and Co between gases by 0.45 eV on average, or 18% (HSE06 by 0.30 eV). The scale of Hf is set in a metallic crystal, and carries over to other materials less well. On such scales r²SCAN's binding energies of gases were off from measurements by -0.1 to +0.1 eV for Sn, -1.2 to -0.3 eV for Ti, -1.1 to -0.3 eV for Cr, +0.3 to +0.4 eV for Fe and +0.2 to +0.9 eV for Co (at most 0.3%), and no other element was tested. A distance between such a line and another element's has that error too, and shifts between like compounds should be surer. On the molecules by which we chose the PAW files, r²SCAN's shifts differed on average from those of all-electron PySCF, whose whole core relaxes, by 0.03 eV for F (3%; 8 molecules; 0.01 eV in the final-state part alone), 0.05 eV for C (1%; 10 molecules; 0.03 eV in the final-state part alone), 0.04 eV for Hf (2%; 3 molecules; 0.25 eV in the final-state part alone) and 0.03 eV for O (2%; 8 molecules; 0.05 eV in the final-state part alone). In tests on a few insulators and semiconductors, a line moved by 0.03 eV on average and 0.16 at most with the holes twice as far apart, at the same coverage (21 holes, in PBEsol); by 0.03 eV on average and 0.10 at most with a thicker slab (9 holes, in PBEsol); by 0.01 eV on average and 0.08 at most with a finer k-mesh (15 holes, in PBEsol); by 0.03 eV on average and 0.13 at most with a cutoff of 600 eV and exact projectors (9 holes, in r²SCAN). Between our thin slabs of one compound, the distance of the substrate's own lines from each other varies by up to about 0.4 eV (0.7 in SrTiO₃). No shift of a surface species from a free molecule was checked against measurements, and such a one also has the error of the face's vacuum level. The lines are for this coverage, and include the field of the species in the other cells. In three PBEsol tests outside metals, a quarter of the coverage moved a line by 0.14 to 0.37 eV, or 14 to 27% of the species' change to the vacuum level. A line also depends on its structure: bonds 0.02 Å shorter moved one molecule's Hf 4f by 0.22 eV.", "substrate": {"about": "Its own lines are of a hole on one atom near the clean slab's middle, which is only 5 Å under its outermost atoms, moved by their initial-state shifts to the mean of that element's atoms there.", "binding_energy_eV": {"Hf 4f7/2": {"r²SCAN": 23.8, "HSE06": 23.9, "PBEsol": 23.3}, "O 1s": {"r²SCAN": 537.84, "HSE06": 537.95, "PBEsol": 537.83}}, "standard_deviation_of_those_atoms'_levels_in_r²SCAN_eV": {"Hf": 0.08, "O": 0.21}, "electronic_permittivity_in_the_slab's_middle_in_r²SCAN": 4.4, "change_of_the_vacuum_level_from_the_clean_face's_in_r²SCAN_eV": -0.27}, "lines": [{"line": "F 1s", "atom": "F1", "which_is": "F in CHF3, bonded to C, and to Hf of the surface", "atoms_like_it_with_itself": 1, "bond_lengths_ang": {"C": [1.39], "surface Hf": [2.6]}, "height_over_the_clean_face's_outermost_heavy_atom_ang": 0.3, "binding_energy_eV": {"r²SCAN": 694.18, "HSE06": 694.21, "PBEsol": 694.05}, "shifts": [{"from": "free CHF3's F bonded to C", "eV": {"r²SCAN": -0.38, "HSE06": -0.36, "PBEsol": -0.51}, "initial-state_part_in_r²SCAN_eV": 1.35, "final-state_part_in_r²SCAN_eV": -1.73}], "in_r²SCAN": {"bader_charge_without_and_with_the_hole_e": [-0.68, 0.04], "species'_gain_of_bader_electrons_with_the_hole": 0.07, "correction_for_the_hole's_images_already_included_eV": 2.71}}, {"line": "C 1s", "atom": "C2", "which_is": "C in CHF3, bonded to H and 3 F", "atoms_like_it_with_itself": 1, "bond_lengths_ang": {"H": [1.09], "F": [1.32, 1.32, 1.39]}, "height_over_the_clean_face's_outermost_heavy_atom_ang": 1.4, "binding_energy_eV": {"r²SCAN": 298.79, "HSE06": 299.01, "PBEsol": 298.47}, "shifts": [{"from": "free CHF3's C bonded to H and 3 F", "eV": {"r²SCAN": -0.29, "HSE06": -0.24, "PBEsol": -0.39}, "initial-state_part_in_r²SCAN_eV": 0.96, "final-state_part_in_r²SCAN_eV": -1.25}], "in_r²SCAN": {"bader_charge_without_and_with_the_hole_e": [1.79, 0.9], "species'_gain_of_bader_electrons_with_the_hole": 0.07, "correction_for_the_hole's_images_already_included_eV": 2.84}}, {"line": "F 1s", "atom": "F3", "which_is": "F in CHF3, bonded to C", "atoms_like_it_with_itself": 2, "bond_lengths_ang": {"C": [1.32]}, "height_over_the_clean_face's_outermost_heavy_atom_ang": 1.2, "binding_energy_eV": {"r²SCAN": 694.41, "HSE06": 694.43, "PBEsol": 694.31}, "shifts": [{"from": "free CHF3's F bonded to C", "eV": {"r²SCAN": -0.15, "HSE06": -0.13, "PBEsol": -0.24}, "initial-state_part_in_r²SCAN_eV": 1.02, "final-state_part_in_r²SCAN_eV": -1.17}], "in_r²SCAN": {"bader_charge_without_and_with_the_hole_e": [-0.66, 0.09], "species'_gain_of_bader_electrons_with_the_hole": 0.05, "correction_for_the_hole's_images_already_included_eV": 2.84}}, {"line": "Hf 4f7/2", "atom": "Hf4", "which_is": "surface Hf bonded to 3 O and 4 F, and to F of the species", "atoms_like_it_with_itself": 1, "bond_lengths_ang": {"O": [1.96, 2.0, 2.25], "F": [2.04, 2.05, 2.13, 2.37], "species F": [2.6]}, "height_over_the_clean_face's_outermost_heavy_atom_ang": -2.2, "binding_energy_eV": {"r²SCAN": 24.91, "HSE06": 25.06, "PBEsol": 24.36}, "shifts": [{"from": "the substrate's own line", "eV": {"r²SCAN": 1.11, "HSE06": 1.16, "PBEsol": 1.06}, "initial-state_part_in_r²SCAN_eV": 0.82, "final-state_part_in_r²SCAN_eV": 0.29}], "in_r²SCAN": {"bader_charge_without_and_with_the_hole_e": [2.71, 2.9], "correction_for_the_hole's_images_already_included_eV": 2.26}}], "agreement_of_the_functionals": {"shifts_whose_sign_they_agree_on": 4, "shifts_whose_sign_they_disagree_on": 0, "their_mean_span": "0.13 eV, or 26% of the shifts' mean size"}, "clean_face's_top_atoms'_binding_energies_in_r²SCAN_eV": ["F bonded to Hf, 0.0 Å deep: 690.96", "Hf bonded to 5 F and 3 O, 1.8 Å deep: 24.59", "F bonded to 2 Hf, 0.9 Å deep: 692.22", "F bonded to 3 Hf, 1.4 Å deep: 693.89", "Hf bonded to 5 F and 4 O, 2.1 Å deep: 25.17", "Hf bonded to 3 O and 4 F, 2.2 Å deep: 24.73", "Hf bonded to 3 F and 4 O, 2.7 Å deep: 24.60"], "structure": {"about": "In Å, with z along the outward normal. The atoms with lines are numbered, and the rest of the species and the slab's nearest atoms follow.", "cell_ang": [[11.87, 0.0, 0.0], [-4.945, 11.033, 0.0], [0.0, 0.0, 24.0]], "atoms": ["F1 0.00 0.00 0.00", "C2 -0.15 -0.90 1.05", "F3 -1.33 -1.47 0.90", "Hf4 0.58 -0.36 -2.51", "H 0.66 -1.63 1.00", "F -0.13 -0.19 2.16", "O 0.11 1.52 -2.22", "O 0.55 -0.78 -4.46", "F 2.03 -0.86 -1.16", "F -0.60 -1.88 -1.81", "F 2.55 0.10 -3.20", "O -1.52 -0.04 -3.25", "F 0.65 -3.48 -0.32", "F 1.64 -2.46 -2.84", "F -2.25 0.83 -0.91", "F -3.54 -1.53 -1.44", "F -1.84 -3.93 -1.22", "Hf 3.66 -1.75 -2.39", "Hf -2.40 -1.90 -3.05", "Hf -1.14 0.16 -5.40", "Hf -1.98 1.93 -2.41", "F 2.70 2.13 -1.45", "O 2.12 2.61 -3.79"]}, "run_times": ["the ground state of a slab in VASP, in PBEsol and then r²SCAN and then HSE06, with its answer to a field (137 atoms): 3,604 s on 16 vCPUs (AMD EPYC).", "a core hole of a slab in VASP, in PBEsol and then r²SCAN and then HSE06, 4 runs (137 atoms): 2,072 to 3,990 s each on 16 vCPUs (AMD EPYC, Intel Xeon)."]}